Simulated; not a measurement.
{"material": "Bi₂Te₂S on MoO₃", "family": "stacked monolayers of unlike semiconductors", "design": {"first": "MoO3", "second": "Bi2Te2S"}, "what": "The band offsets of one monolayer on another. The barrier for an electron is the second sheet's conduction edge less the first's, and for a hole the first's valence edge less the second's. Where a sheet's two faces are of different elements, the one named last faces the other sheet. A polar sheet's free structure may be given either way up. No sheet's stability was tested. Structures are Cartesian, in Å.", "method": "The programs are VASP 6.6.1 (our patched build r9) and our DFT code, both without spin polarisation. Each free sheet is relaxed in r²SCAN+rVV10 in VASP, within its structure type, after a rough relaxation in PBEsol. Its band edges against the vacuum are from HSE06 in VASP, plus a shift by spin–orbit coupling. Its r²SCAN edges, which are given for comparison, are also VASP's, without the coupling. For MoO₃, the spin–orbit shift is from r²SCAN in VASP. For Bi₂Te₂S, the spin–orbit shift is the difference between HSE06's bands with and without the coupling, in our DFT code. That sheet's bands are then interpolated onto a finer k-mesh, with the help of r²SCAN's bands with the coupling, also from our DFT code. A slightly strained common cell gives the spacing, the binding and the dipole that joining makes, which is added to the offsets. The stack is relaxed in r²SCAN+rVV10 in VASP, with no dipole correction, and then in our DFT code, with a dipole correction, to forces of 0.03 eV/Å. Its binding and dipole are from single points in r²SCAN+rVV10 in our DFT code, with a dipole correction and without spin–orbit coupling. The common cell stands for a twisted or incommensurate stack, on which the spacing and binding depend. The sheets' mixing of states and screening of each other are left out, as are excitons, and an alloy is one ordered cell. The check against measurements used only VASP, with spin–orbit shifts from r²SCAN, so the steps in our DFT code are untested against measurement.", "check_against_measurements": {"summary": "No barrier for electrons was scored against a measurement in this family. Five between dichalcogenides of Mo, W or Pt were missed by 0.07 eV on average (Baranowski 2017, Li 2021, Catanzaro 2023, Zhao 2024, Zhang 2025). The one that was found for another sheet, from MoS₂ into BN, is converted from two measurements for holes that disagree (Xing 2020, Huberich 2026), and the calculation is 1.3 eV under their mean. The barrier for holes failed its check, mostly through doubtful measurements that it missed by up to 2.8 eV, as from WSe₂ into SnS₂ (Zribi 2019). It was 0.4 to 0.5 eV too small into BN from three dichalcogenides (Ulstrup 2019, Sushko 2020, Magorrian 2022), and 0.4 too large from MoSe₂ into PbI₂ (Xiao 2020). From WS₂ into GaS it is 0.97 eV, against 0.58 for stoichiometric GaS and 0.92 for a sulphur-poor film (Lu 2021). The least change below is a guess from those misses. No binding energy was checked.", "properties": {"barrier for electrons": {"bar": "unchecked", "least_change_taken_as_resolved": "0.6 eV"}}, "failed": {"barrier for holes": "an error in a change of 1.12 eV, against a bar of 0.35 and 1.07 for predicting no change, mostly through three doubtful measurements among nine"}}, "caution": "Some of these results are doubtful; see the notes after them.", "first": {"name": "MoO3", "formula": "MoO3", "structure_type": "a double layer of distorted octahedra, as in α-MoO₃", "edges_against_the_facing_vacuum_eV": {"r2SCAN": {"valence": -8.872, "conduction": -6.752}, "HSE06": {"valence": -9.577, "conduction": -6.537}, "HSE06_with_spin_orbit_shift": {"valence": -9.576, "conduction": -6.539}}, "edges_in_this_cell's_zone": ["1.18 Å⁻¹ from Γ", "Γ"], "gap_eV": 3.037, "least_direct_gap_eV": 4.009, "vacuum_rise_from_far_to_facing_side_eV": 0.0, "before_relaxing": {"symbols": ["Mo", "O", "Mo", "O", "O", "O", "O", "O"], "cell": [[3.697, 0.0, 0.0], [0.0, 3.962, 0.0], [0.0, 0.0, 20.131664]], "positions": [[2.77275, 0.33677, 8.661814], [0.92425, 0.007528, 9.180178], [0.92425, 3.62523, 11.46985], [2.77275, 2.064598, 8.844766], [2.77275, 3.954472, 10.951486], [2.77275, 0.137878, 7.0], [0.92425, 1.897402, 11.286898], [0.92425, 3.824122, 13.131664]]}, "relaxed": {"symbols": ["Mo", "O", "Mo", "O", "O", "O", "O", "O"], "cell": [[3.667456, 0.0, 0.0], [0.0, 3.869042, 0.0], [0.0, 0.0, 20.28206]], "positions": [[2.750592, 0.274775, 8.664203], [0.916864, -0.008938, 9.208297], [0.916864, 3.594267, 11.617857], [2.750592, 2.016158, 8.907347], [2.750592, 3.877981, 11.073763], [2.750592, 0.137894, 7.0], [0.916864, 1.852884, 11.374713], [0.916864, 3.731148, 13.28206]]}}, "second": {"name": "Bi2Te2S", "formula": "Bi2Te2S", "structure_type": "five planes, like Bi₂Te₃", "edges_against_the_facing_vacuum_eV": {"r2SCAN": {"valence": -5.664, "conduction": -4.424}, "HSE06": {"valence": -5.842, "conduction": -4.404}, "HSE06_with_spin_orbit_shift": {"valence": -5.607, "conduction": -5.032}}, "edges_in_this_cell's_zone": ["0.12 Å⁻¹ from Γ", "Γ"], "gap_eV": 0.576, "least_direct_gap_eV": 0.724, "vacuum_rise_from_far_to_facing_side_eV": 0.0, "before_relaxing": {"symbols": ["Te", "Bi", "S", "Bi", "Te"], "cell": [[4.5, 0.0, 0.0], [-2.25, 3.897114, 0.0], [0.0, 0.0, 18.231097]], "positions": [[0.0, 0.0, 7.0], [0.0, 2.598076, 8.5], [2.25, 1.299038, 9.115549], [0.0, 0.0, 9.731097], [0.0, 2.598076, 11.231097]]}, "relaxed": {"symbols": ["Te", "Bi", "S", "Bi", "Te"], "cell": [[4.242655, 0.0, 0.0], [-2.121328, 3.674247, 0.0], [0.0, 0.0, 21.050007]], "positions": [[0.0, 0.0, 7.0], [0.0, 2.449498, 8.779352], [2.121328, 1.224749, 10.525004], [-0.0, 0.0, 12.270655], [0.0, 2.449498, 14.050007]]}}, "alignment": null, "barriers_from_first_into_second_eV": null, "stack": {"principal_strains": [[0.0175, -0.0133], [0.0138, -0.0166]], "spacing_A": 2.968, "rigid_binding_meV_per_A2": 12.2, "rise_of_second_sheet_by_the_dipole_eV": null, "before_relaxing": {"symbols": ["Mo", "O", "Mo", "O", "O", "O", "O", "O", "Mo", "O", "Mo", "O", "O", "O", "O", "O", "Mo", "O", "Mo", "O", "O", "O", "O", "O", "Mo", "O", "Mo", "O", "O", "O", "O", "O", "Mo", "O", "Mo", "O", "O", "O", "O", "O", "Mo", "O", "Mo", "O", "O", "O", "O", "O", "Mo", "O", "Mo", "O", "O", "O", "O", "O", "Mo", "O", "Mo", "O", "O", "O", "O", "O", "Mo", "O", "Mo", "O", "O", "O", "O", "O", "Mo", "O", "Mo", "O", "O", "O", "O", "O", "Mo", "O", "Mo", "O", "O", "O", "O", "O", "Mo", "O", "Mo", "O", "O", "O", "O", "O", "Te", "Bi", "S", "Bi", "Te", "Te", "Bi", "S", "Bi", "Te", "Te", "Bi", "S", "Bi", "Te", "Te", "Bi", "S", "Bi", "Te", "Te", "Bi", "S", "Bi", "Te", "Te", "Bi", "S", "Bi", "Te", "Te", "Bi", "S", "Bi", "Te", "Te", "Bi", "S", "Bi", "Te", "Te", "Bi", "S", "Bi", "Te", "Te", "Bi", "S", "Bi", "Te", "Te", "Bi", "S", "Bi", "Te"], "cell": [[11.114246, 0.0, 0.0], [0.404888, 15.381572, 0.0], [0.0, 0.0, 30.473067]], "positions": [[2.78575, 0.273095, 8.664203], [1.330841, 15.372688, 9.208297], [1.02022, 3.572297, 11.617857], [2.831308, 2.003834, 8.907347], [2.880017, 3.854277, 11.073763], [2.782169, 0.137051, 7.0], [0.974662, 1.841558, 11.374713], [1.023802, 3.708342, 13.28206], [2.886972, 4.118488, 8.664203], [1.027175, 3.83651, 9.208297], [1.121442, 7.41769, 11.617857], [2.93253, 5.849227, 8.907347], [2.981239, 7.69967, 11.073763], [2.883391, 3.982444, 7.0], [1.075884, 5.686951, 11.374713], [1.125023, 7.553735, 13.28206], [2.988194, 7.963881, 8.664203], [1.128397, 7.681903, 9.208297], [1.222664, 11.263083, 11.617857], [3.033752, 9.69462, 8.907347], [3.082461, 11.545063, 11.073763], [2.984613, 7.827837, 7.0], [1.177106, 9.532344, 11.374713], [1.226245, 11.399128, 13.28206], [3.089416, 11.809274, 8.664203], [1.229619, 11.527295, 9.208297], [1.323886, 15.108476, 11.617857], [3.134974, 13.540013, 8.907347], [2.778795, 0.008884, 11.073763], [3.085835, 11.67323, 7.0], [1.278328, 13.377737, 11.374713], [1.327467, 15.244521, 13.28206], [6.490499, 0.273095, 8.664203], [5.03559, 15.372688, 9.208297], [4.724969, 3.572297, 11.617857], [6.536057, 2.003834, 8.907347], [6.584766, 3.854277, 11.073763], [6.486918, 0.137051, 7.0], [4.679411, 1.841558, 11.374713], [4.72855, 3.708342, 13.28206], [6.591721, 4.118488, 8.664203], [4.731924, 3.83651, 9.208297], [4.826191, 7.41769, 11.617857], [6.637279, 5.849227, 8.907347], [6.685988, 7.69967, 11.073763], [6.58814, 3.982444, 7.0], [4.780633, 5.686951, 11.374713], [4.829772, 7.553735, 13.28206], [6.692943, 7.963881, 8.664203], [4.833146, 7.681903, 9.208297], [4.927413, 11.263083, 11.617857], [6.738501, 9.69462, 8.907347], [6.78721, 11.545063, 11.073763], [6.689362, 7.827837, 7.0], [4.881855, 9.532344, 11.374713], [4.930994, 11.399128, 13.28206], [6.794165, 11.809274, 8.664203], [4.934368, 11.527295, 9.208297], [5.028635, 15.108476, 11.617857], [6.839723, 13.540013, 8.907347], [6.483544, 0.008884, 11.073763], [6.790584, 11.67323, 7.0], [4.983077, 13.377737, 11.374713], [5.032216, 15.244521, 13.28206], [10.195248, 0.273095, 8.664203], [8.740338, 15.372688, 9.208297], [8.429718, 3.572297, 11.617857], [10.240806, 2.003834, 8.907347], [10.289515, 3.854277, 11.073763], [10.191667, 0.137051, 7.0], [8.38416, 1.841558, 11.374713], [8.433299, 3.708342, 13.28206], [10.29647, 4.118488, 8.664203], [8.436673, 3.83651, 9.208297], [8.53094, 7.41769, 11.617857], [10.342028, 5.849227, 8.907347], [10.390737, 7.69967, 11.073763], [10.292889, 3.982444, 7.0], [8.485382, 5.686951, 11.374713], [8.534521, 7.553735, 13.28206], [10.397692, 7.963881, 8.664203], [8.537895, 7.681903, 9.208297], [8.632162, 11.263083, 11.617857], [10.44325, 9.69462, 8.907347], [10.491959, 11.545063, 11.073763], [10.39411, 7.827837, 7.0], [8.586604, 9.532344, 11.374713], [8.635743, 11.399128, 13.28206], [10.498913, 11.809274, 8.664203], [8.639117, 11.527295, 9.208297], [8.733384, 15.108476, 11.617857], [10.544472, 13.540013, 8.907347], [10.188293, 0.008884, 11.073763], [10.495332, 11.67323, 7.0], [8.687826, 13.377737, 11.374713], [8.736965, 15.244521, 13.28206], [8.72436, 12.754922, 23.473067], [7.989422, 10.424381, 21.693715], [6.354523, 12.288814, 19.948063], [8.72436, 12.754922, 18.202412], [7.989422, 10.424381, 16.42306], [9.624322, 8.559948, 23.473067], [8.889384, 6.229407, 21.693715], [7.254485, 8.09384, 19.948063], [9.624322, 8.559948, 18.202412], [8.889384, 6.229407, 16.42306], [10.524284, 4.364974, 23.473067], [9.789347, 2.034433, 21.693715], [8.154447, 3.898866, 19.948063], [10.524284, 4.364974, 18.202412], [9.789347, 2.034433, 16.42306], [4.719624, 14.153247, 23.473067], [3.984686, 11.822706, 21.693715], [2.349786, 13.687139, 19.948063], [4.719624, 14.153247, 18.202412], [3.984686, 11.822706, 16.42306], [5.619586, 9.958273, 23.473067], [4.884648, 7.627732, 21.693715], [3.249749, 9.492165, 19.948063], [5.619586, 9.958273, 18.202412], [4.884648, 7.627732, 16.42306], [6.519548, 5.763299, 23.473067], [5.78461, 3.432758, 21.693715], [4.149711, 5.297191, 19.948063], [6.519548, 5.763299, 18.202412], [5.78461, 3.432758, 16.42306], [7.41951, 1.568325, 23.473067], [7.08946, 14.619355, 21.693715], [5.049673, 1.102217, 19.948063], [7.41951, 1.568325, 18.202412], [7.08946, 14.619355, 16.42306], [1.61485, 11.356598, 23.473067], [0.879912, 9.026057, 21.693715], [10.359259, 10.89049, 19.948063], [1.61485, 11.356598, 18.202412], [0.879912, 9.026057, 16.42306], [2.514812, 7.161624, 23.473067], [1.779874, 4.831082, 21.693715], [11.259221, 6.695516, 19.948063], [2.514812, 7.161624, 18.202412], [1.779874, 4.831082, 16.42306], [3.414774, 2.966649, 23.473067], [2.679836, 0.636108, 21.693715], [1.044937, 2.500541, 19.948063], [3.414774, 2.966649, 18.202412], [2.679836, 0.636108, 16.42306], [0.31, 0.17, 23.473067], [11.094196, 13.221031, 21.693715], [9.459297, 15.085464, 19.948063], [0.31, 0.17, 18.202412], [11.094196, 13.221031, 16.42306]]}, "relaxed": {"symbols": ["Mo", "O", "Mo", "O", "O", "O", "O", "O", "Mo", "O", "Mo", "O", "O", "O", "O", "O", "Mo", "O", "Mo", "O", "O", "O", "O", "O", "Mo", "O", "Mo", "O", "O", "O", "O", "O", "Mo", "O", "Mo", "O", "O", "O", "O", "O", "Mo", "O", "Mo", "O", "O", "O", "O", "O", "Mo", "O", "Mo", "O", "O", "O", "O", "O", "Mo", "O", "Mo", "O", "O", "O", "O", "O", "Mo", "O", "Mo", "O", "O", "O", "O", "O", "Mo", "O", "Mo", "O", "O", "O", "O", "O", "Mo", "O", "Mo", "O", "O", "O", "O", "O", "Mo", "O", "Mo", "O", "O", "O", "O", "O", "Te", "Bi", "S", "Bi", "Te", "Te", "Bi", "S", "Bi", "Te", "Te", "Bi", "S", "Bi", "Te", "Te", "Bi", "S", "Bi", "Te", "Te", "Bi", "S", "Bi", "Te", "Te", "Bi", "S", "Bi", "Te", "Te", "Bi", "S", "Bi", "Te", "Te", "Bi", "S", "Bi", "Te", "Te", "Bi", "S", "Bi", "Te", "Te", "Bi", "S", "Bi", "Te", "Te", "Bi", "S", "Bi", "Te"], "cell": [[11.114246, 0.0, 0.0], [0.404888, 15.381572, 0.0], [0.0, 0.0, 30.452789]], "positions": [[2.794233, 0.2346, 8.756571], [0.940915, -0.010754, 9.2837], [1.0146, 3.592853, 11.639631], [2.836376, 1.979901, 8.999176], [2.870375, 3.830283, 11.103199], [2.803231, 0.101764, 7.097419], [0.987802, 1.842309, 11.409113], [1.005174, 3.714679, 13.308298], [2.876983, 4.078171, 8.728537], [1.023979, 3.834297, 9.252096], [1.140968, 7.434178, 11.632241], [2.932994, 5.826594, 8.947698], [2.985017, 7.674931, 11.078438], [2.885167, 3.921811, 7.070995], [1.08874, 5.685123, 11.38823], [1.175737, 7.533567, 13.302078], [2.98445, 7.931349, 8.703401], [1.135516, 7.679662, 9.243286], [1.262672, 11.283709, 11.664254], [3.040309, 9.675985, 8.953857], [3.107564, 11.518743, 11.145968], [2.972486, 7.802929, 7.043621], [1.200876, 9.533084, 11.424205], [1.262028, 11.402381, 13.334202], [3.105563, 11.779049, 8.73198], [1.256605, 11.525753, 9.274497], [1.339006, 15.133505, 11.671123], [3.146004, 13.519917, 9.007985], [3.195683, 15.364172, 11.16427], [3.096595, 11.67643, 7.070887], [1.300501, 13.381295, 11.446096], [1.308093, 15.275821, 13.339024], [6.493569, 0.241847, 8.757512], [4.6447, -0.010739, 9.303261], [4.711361, 3.604376, 11.643228], [6.53707, 1.985404, 9.016897], [6.581956, 3.833432, 11.156179], [6.481699, 0.126384, 7.097189], [4.689042, 1.847795, 11.456312], [4.641713, 3.786679, 13.305527], [6.58441, 4.079818, 8.741268], [4.734387, 3.833537, 9.275722], [4.840228, 7.445057, 11.584977], [6.640444, 5.827048, 8.969435], [6.698324, 7.679892, 11.082813], [6.585985, 3.931707, 7.083531], [4.792017, 5.69409, 11.371436], [4.834137, 7.596363, 13.249567], [6.703228, 7.929467, 8.707912], [4.844129, 7.683581, 9.224833], [4.977073, 11.279381, 11.630025], [6.751889, 9.675577, 8.942898], [6.81688, 11.526412, 11.095021], [6.719136, 7.784197, 7.049459], [4.905274, 9.538225, 11.349507], [5.051727, 11.355727, 13.299863], [6.814733, 11.782086, 8.72424], [4.957271, 11.531507, 9.254616], [5.049011, 15.130392, 11.683686], [6.851847, 13.524729, 8.988534], [6.90111, 15.369389, 11.16571], [6.814984, 11.668062, 7.063246], [5.006443, 13.37906, 11.445421], [5.053929, 15.255229, 13.353612], [10.201615, 0.239738, 8.749189], [8.347257, -0.004403, 9.283544], [8.427578, 3.606515, 11.673494], [10.242516, 1.98531, 8.993251], [10.284527, 3.833364, 11.13088], [10.199577, 0.109076, 7.089485], [8.399175, 1.852118, 11.450582], [8.43392, 3.743898, 13.342267], [10.279509, 4.083567, 8.734399], [8.434844, 3.835625, 9.286985], [8.542974, 7.45854, 11.634686], [10.338724, 5.830109, 8.972762], [10.402635, 7.677524, 11.128602], [10.256199, 3.946617, 7.075688], [8.498978, 5.701274, 11.439978], [8.510344, 7.630996, 13.29931], [10.399909, 7.930678, 8.715259], [8.552635, 7.682901, 9.25918], [8.674341, 11.301571, 11.62922], [10.453728, 9.674912, 8.967424], [10.523844, 11.523535, 11.121853], [10.389624, 7.802843, 7.0559], [8.611513, 9.550568, 11.399074], [8.684877, 11.448907, 13.296215], [10.525429, 11.777705, 8.731222], [8.667075, 11.532935, 9.254616], [8.759418, 15.139968, 11.668688], [10.559621, 13.521036, 8.988644], [10.607782, 15.370755, 11.131562], [10.53706, 11.655933, 7.070994], [8.71396, 13.393091, 11.406951], [8.797881, 15.247886, 13.339086], [8.666358, 12.787011, 23.350134], [7.954615, 10.44351, 21.57275], [6.338283, 12.322536, 19.832566], [8.710608, 12.763011, 18.027753], [7.973795, 10.389439, 16.295262], [9.550562, 8.580316, 23.355069], [8.859096, 6.235583, 21.572033], [7.234222, 8.105397, 19.845033], [9.608275, 8.562875, 18.062748], [8.909908, 6.21311, 16.286478], [10.464889, 4.374223, 23.344602], [9.765778, 2.035304, 21.54881], [8.158246, 3.882654, 19.821423], [10.525425, 4.364566, 18.035736], [9.820202, 2.032852, 16.229443], [4.666191, 14.189662, 23.345775], [3.946035, 11.844389, 21.566116], [2.323147, 13.714334, 19.82526], [4.709347, 14.174335, 18.047171], [3.981758, 11.814755, 16.309862], [5.546933, 9.991076, 23.355101], [4.846866, 7.643, 21.578433], [3.207486, 9.523978, 19.85328], [5.603477, 9.974104, 18.106611], [4.909025, 7.623682, 16.361241], [6.452003, 5.784329, 23.352122], [5.756775, 3.43622, 21.564961], [4.131623, 5.304823, 19.834898], [6.52773, 5.763594, 18.100483], [5.835499, 3.435198, 16.293759], [7.3724, 1.593758, 23.34426], [7.061415, 14.631593, 21.557639], [5.047889, 1.118792, 19.81351], [7.430767, 1.569955, 18.03616], [7.094872, 14.60374, 16.256271], [1.54703, 11.382781, 23.347057], [0.837793, 9.041569, 21.567665], [10.313762, 10.898879, 19.8324], [1.584142, 11.376756, 18.058494], [0.897704, 9.032978, 16.29672], [2.439968, 7.179376, 23.347073], [1.74608, 4.83453, 21.558596], [11.220868, 6.689448, 19.835339], [2.497559, 7.174779, 18.096104], [1.828842, 4.863851, 16.285606], [3.358584, 2.98828, 23.341754], [2.649126, 0.644435, 21.548319], [1.035368, 2.495354, 19.809789], [3.418884, 2.979153, 18.04713], [2.713296, 0.648765, 16.252056], [0.26042, 0.188696, 23.340029], [11.059852, 13.235344, 21.55089], [9.452856, 15.080599, 19.808727], [0.302517, 0.181101, 18.005845], [11.104438, 13.210224, 16.238346]]}}, "notes_on_the_results": {"warnings": ["Whatever its alignment is said to be, the junction has next to no gap, by HSE06's or r²SCAN's edges or at the k-points of the strained stack. Electrons can then cross between the sheets, which the stack's coarse k-mesh counts badly, so the dipole, the barriers and the type of alignment are unreliable."], "why_null": "Values of alignment, barriers_from_first_into_second_eV and rise_of_second_sheet_by_the_dipole_eV that aren't known to be sound are left out."}, "run_times": ["HSE06 bands of a free sheet in our DFT code, on 12×12 k-points (5 atoms): 15 s on 16 vCPUs (AMD EPYC).", "HSE06 bands of a free sheet with spin–orbit coupling in our DFT code, on 12×12 k-points (5 atoms): 1,096 s on 16 vCPUs (Intel Xeon).", "r²SCAN bands of a free sheet with spin–orbit coupling in our DFT code, on 24×24 k-points (5 atoms): 25 s on 16 vCPUs (Intel Xeon).", "relaxation in r²SCAN+rVV10, in our DFT code (151 atoms): 804 s on 16 vCPUs (Intel Xeon).", "single point in r²SCAN+rVV10, in our DFT code, 3 runs (55 to 151 atoms): 58 to 118 s each on 16 vCPUs (AMD EPYC, Intel Xeon)."]}